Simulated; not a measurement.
{"formula": "Cu2ZnO3", "space_group": "Pmmn", "property": "magnetic ground state among collinear orders", "method": {"name": "r²SCAN+U (U = 3 eV on Cu)", "program": "dft", "known_error": "It can choose the wrong order, or give one to a crystal that really has none, and on three antiferromagnets of divalent Cu in our tests, r²SCAN with a U made the strongest coupling 1.3 to 1.9 times the measured one. Its competing phases and elements may have used one too. Put on one zero, their energies agreed within 0.13 meV per atom in nine of ten, but about one magnetic run in fifty ended in another state."}, "notes": ["The moments are spins alone, and a site's is that within a sphere whose radius is about 0.4 of its atom's shortest bond.", "A label such as O1 counts that element's sites, in the structure's order.", "In our tests on ten oxides and oxychlorides of divalent Cu, the gap in r²SCAN with a U missed measured ones by 0.4 eV on average, and was from 1.0 too narrow to 0.4 too wide."], "caution": "Some of these results are doubtful; see the notes after them.", "structure": {"origin_choice": 2, "cell": {"a": 3.928, "b": 9.493, "c": 3.275}, "sites": [["Cu", "4e", 0.25, 0.5853, 0.1854], ["Zn", "2a", 0.25, 0.25, 0.3192], ["O", "2b", 0.25, 0.75, 0.5326], ["O", "4e", 0.25, 0.0912, 0.8796]], "relaxed_in": "r²SCAN+U (U = 3 eV on Cu)", "starting_structure": "a calculated one from the Open Quantum Materials Database"}, "values": {"magnetic_order": "antiferromagnetic", "kind_of_order_is_decided_in_this_method": true, "net_moment_μB_per_formula_unit": 0.0, "site_moments_μB": {"Cu": [0.63, -0.63], "O1": [0.13, -0.13], "O2": [0.06, -0.06]}, "list_of_orders": [{"order": "the ground state's order (spins opposed in half of the Cu–Cu pairs at 2.84 Å, none at 3.21 Å, none at 3.39 Å, all at 3.84 Å and all at 6.53 Å)", "energy_meV_per_magnetic_atom": -56}, {"order": "spins opposed in half of the Cu–Cu pairs at 2.84 Å, none at 3.21 Å, none at 3.39 Å, all at 3.84 Å and none at 6.53 Å", "energy_meV_per_magnetic_atom": -55}, {"order": "spins opposed in half of the Cu–Cu pairs at 2.84 Å, all at 3.21 Å, all at 3.39 Å, all at 3.84 Å and all at 6.53 Å", "energy_meV_per_magnetic_atom": -53}, {"order": "spins opposed in half of the Cu–Cu pairs at 2.84 Å, none at 3.21 Å, all at 3.39 Å, all at 3.84 Å and all at 6.53 Å", "energy_meV_per_magnetic_atom": -53}, {"order": "parallel spins", "energy_meV_per_magnetic_atom": 0}]}, "ground_state": {"method": "r²SCAN+U", "program": "dft", "energy_above_hull_meV_per_atom": 52}, "notes_on_the_results": {"notes": ["By their coarse meshes of k-points, the list's energies can be several meV off.", "Spins are opposed in half of the Cu–Cu pairs at 2.82 Å and in none at 3.13 Å. The spins form (110) layers 1.2 to 2.4 Å apart, two up and two down. The pairs that O bridges at over 140° are Cu–O–Cu at 3.93 Å (167°), all opposed.", "This is the lowest state found from 18 collinear starts. The list's distances and energies, per Cu, are from rougher runs with fewer k-points, on the structure relaxed from parallel spins. With the two compared states relaxed and with the full k-points, this state lies 79 meV per Cu below parallel spins. The list leaves out further states, from −52 up.", "The electrons with a U may settle in several states, and this is the lowest that a search found in this cell."]}}